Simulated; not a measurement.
{"formula": "YBi2O4Cl", "space_group": "P4/mmm", "property": "large polarons", "method": {"name": "r²SCAN, by Fröhlich's model and Feynman's solution of it, from the band masses, the Born charges and the vibrations at Γ", "program": "dft", "known_error": "In our tests on six simple semiconductors and halides, the electrons' coupling lay within 20% of the value that follows from measurements in five (listed by Devreese, arXiv:cond-mat/0004497) and was half of it in CuCl (whose measured phonon we took from memory), and holes, edges of d or f bands and compounds of Pb, Bi or Po weren't tested."}, "notes": ["Spin–orbit coupling is left out. Where an edge is made of the levels of Bi, other than s levels, it can change that carrier's mass severalfold, and the other values change with the mass.", "Masses are in electron masses, at the polar phonons' energy from each band edge, and α is the Fröhlich coupling. The model leaves out short-range forces, which can trap a carrier whatever its α.", "The remaining notes are on the crystal's structure and ground state.", "The gap in r²SCAN is typically 20 to 30% too narrow, by our tests.", "With spin–orbit coupling a gap in r²SCAN is usually too narrow, so it needn't be nearer the real one than the gap without."], "values": {"electron_frohlich_coupling": 1.47, "electron_polaron_binding_meV": 72, "electron_polaron_mass_m_e": 0.38, "hole_frohlich_coupling": 2.9, "hole_polaron_binding_meV": 145, "hole_polaron_mass_m_e": 2.0, "mean_longitudinal_polar_phonon_meV": 48}, "structure": {"cell": {"a": 3.86, "c": 8.981}, "sites": [["Y", "1a", 0, 0, 0], ["Bi", "2h", 0.5, 0.5, 0.2773], ["O", "4i", 0, 0.5, 0.1538], ["Cl", "1b", 0, 0, 0.5]], "relaxed_in": "r²SCAN", "starting_structure": "a measured one from the Crystallography Open Database"}, "ground_state": {"method": "r²SCAN", "program": "dft", "energy_above_hull_meV_per_atom": 0, "magnetic_order": "none"}, "notes_on_the_results": {"notes": ["ε∞ is 5.06 and ε₀ is 24.2, and 1/ε∞ − 1/ε₀, as a mean over directions, is 0.155. The longitudinal polar modes that screen most lie between 17 and 69 meV. One mean stands for them only roughly.", "Electrons, at Γ: the conductivity mass is 0.29, and α uses ⟨√m⟩² = 0.29. Summed over the polar modes, α is 1.47, and with a mean phonon of 48 meV the length √(ħ/2mω) is 16.5 Å. The polaron is bound by 71.6 meV, and its mass is 0.38.", "Holes, at R: the conductivity mass is 0.98, and α uses ⟨√m⟩² = 1.1. Summed over the polar modes, α is 2.90, and with a mean phonon of 48 meV the length √(ħ/2mω) is 8.3 Å. The polaron is bound by 145 meV, and its mass is 2.0. With the band's anisotropy, the coupling is taken to add to the polaron's mass as α = 3.39 would in a round band. By direction and band, the masses run from about 0.51 to 3.4 or more, so one mass stands for them only roughly."]}, "run_times": {"this_property": ["r²SCAN DFPT Γ-point phonons, permittivity and Born charges with their ground state (8 atoms, 100 k-points, further k-points of its own for the field's response): 18 s on 16 vCPUs (AMD EPYC).", "r²SCAN single point with band energies, 4 runs (8 atoms, 72 k-points): from 5 s (bands at 7 k-points) to 8 s (bands at 49 k-points) on 4 vCPUs (AMD EPYC), summing to 26 s.", "Together these used 6.5 vCPU-minutes."]}}